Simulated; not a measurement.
{"formula": "MgP4O11", "space_group": "P2_1/c", "property": "dielectric response", "method": {"name": "r²SCAN perturbation theory, at 0 K", "program": "dft", "known_error": "In our tests against measurements, in r²SCAN, electronic permittivities of main-group and closed-shell compounds were typically 4% too high (65 crystals), and static ones under 20 were 4% off (85, mostly measured at room temperature)."}, "notes": ["The indices and the reflectance, at normal incidence, hold well below the gap and above the vibrations, and the polarisability is by Clausius and Mossotti's relation. A single permittivity is a mean over directions, and the single index and the reflectance follow from the mean electronic permittivity. The principal indices are listed lowest first, and the birefringence is their spread.", "Tensors have x along a and y in the plane of a and b, and a Born tensor is that of the atom at its site's listed position, with a row for each direction of the field. An element's sites are numbered in the structure's order.", "The listed frequencies are harmonic, at Γ and transverse, with each degenerate set given once. Stability away from Γ wasn't calculated.", "The remaining notes are on the crystal's structure and ground state.", "The gap in r²SCAN is typically 20 to 30% too narrow, by our tests."], "values": {"static_permittivity": 4.75, "electronic_permittivity": 2.35, "ionic_permittivity": 2.4, "refractive_index": 1.53, "principal_refractive_indices": [1.509, 1.543, 1.543], "birefringence": 0.034, "reflectance_below_the_gap": 0.044, "electronic_polarisability_Å3_per_formula_unit": 15.4, "static_permittivity_tensor": [[3.84, 0, -0.26], [0, 5.42, 0], [-0.26, 0, 4.99]], "electronic_permittivity_tensor": [[2.29, 0, -0.03], [0, 2.38, 0], [-0.03, 0, 2.37]], "born_charges_e": [{"site": "Mg", "mean": 2.4, "tensor": [[2.47, 0.29, 0.31], [-0.08, 2.19, -0.07], [-0.01, -0.14, 2.52]]}, {"site": "P1", "mean": 3.58, "tensor": [[3.13, 0.46, 0.16], [-0.29, 4.08, -0.1], [-0.16, -0.25, 3.54]]}, {"site": "P2", "mean": 3.68, "tensor": [[3.11, -0.15, -0.06], [-0.22, 4.19, -0.23], [-0.48, -0.08, 3.75]]}, {"site": "P3", "mean": 3.34, "tensor": [[3.17, -0.32, -0.46], [-0.19, 3.48, -0.09], [0, 0.11, 3.37]]}, {"site": "P4", "mean": 3.48, "tensor": [[2.96, -0.42, -0.59], [0.01, 3.81, 0.24], [-0.03, 0.29, 3.68]]}, {"site": "O1", "mean": -1.32, "tensor": [[-1.12, 0.02, -0.31], [0.07, -1.07, 0.23], [-0.23, 0.23, -1.77]]}, {"site": "O2", "mean": -1.33, "tensor": [[-1.12, -0.17, -0.26], [-0.12, -1.22, -0.29], [-0.23, -0.29, -1.66]]}, {"site": "O3", "mean": -1.37, "tensor": [[-1.65, -0.28, 0.33], [-0.39, -1.3, 0.15], [0.38, 0.08, -1.18]]}, {"site": "O4", "mean": -1.36, "tensor": [[-1.73, 0.29, 0.36], [0.33, -1.15, -0.16], [0.44, -0.21, -1.21]]}, {"site": "O5", "mean": -1.58, "tensor": [[-1.09, -0.16, 0.36], [-0.11, -1.04, 0.59], [0.3, 0.46, -2.61]]}, {"site": "O6", "mean": -1.7, "tensor": [[-1.01, 0.14, 0.63], [0.16, -0.98, -0.35], [0.55, -0.25, -3.11]]}, {"site": "O7", "mean": -1.38, "tensor": [[-1.64, -0.44, -0.13], [-0.56, -1.32, -0.13], [-0.29, -0.18, -1.19]]}, {"site": "O8", "mean": -1.37, "tensor": [[-1.61, 0.3, -0.14], [0.46, -1.34, 0.16], [-0.31, 0.25, -1.16]]}, {"site": "O9", "mean": -1.74, "tensor": [[-1.45, -0.98, -0.41], [-1.18, -2.7, -0.67], [-0.27, -0.38, -1.09]]}, {"site": "O10", "mean": -1.6, "tensor": [[-1.44, -0.66, 0.05], [-0.94, -2.51, 0.02], [0.07, -0.02, -0.86]]}, {"site": "O11", "mean": -1.72, "tensor": [[-0.98, -0.42, 0.17], [-0.46, -3.13, 0.45], [0.26, 0.73, -1.03]]}], "infrared_active_frequencies_cm-1": [35, 62, 65, 71, 101, 102, 112, 115, 129, 134, 135, 149, 150, 169, 171, 180, 181, 230, 232, 247, 253, 263, 267, 275, 281, 281, 289, 290, 294, 310, 320, 325, 329, 338, 350, 363, 366, 378, 392, 398, 401, 413, 419, 426, 440, 441, 463, 477, 480, 483, 485, 505, 508, 509, 521, 525, 529, 539, 549, 581, 593, 626, 647, 680, 685, 735, 745, 755, 769, 779, 779, 927, 957, 1015, 1046, 1053, 1063, 1069, 1094, 1133, 1139, 1188, 1191, 1204, 1209, 1302, 1309, 1324, 1324, 1344, 1344, 1361, 1362], "permittivity_that_each_adds": [0.01, 0.01, 0.0, 0.0, 0.01, 0.01, 0.01, 0.0, 0.0, 0.0, 0.02, 0.0, 0.0, 0.0, 0.01, 0.0, 0.0, 0.0, 0.02, 0.0, 0.0, 0.03, 0.08, 0.01, 0.09, 0.01, 0.03, 0.0, 0.02, 0.0, 0.12, 0.1, 0.02, 0.0, 0.04, 0.25, 0.01, 0.05, 0.01, 0.09, 0.0, 0.03, 0.0, 0.21, 0.06, 0.01, 0.11, 0.1, 0.04, 0.01, 0.01, 0.05, 0.04, 0.0, 0.0, 0.01, 0.01, 0.0, 0.01, 0.0, 0.01, 0.01, 0.01, 0.03, 0.02, 0.0, 0.01, 0.01, 0.03, 0.0, 0.0, 0.18, 0.05, 0.06, 0.0, 0.01, 0.04, 0.0, 0.02, 0.0, 0.0, 0.01, 0.01, 0.0, 0.02, 0.0, 0.03, 0.02, 0.0, 0.0, 0.0, 0.0, 0.05], "other_optical_frequencies_cm-1": [48, 58, 59, 63, 74, 88, 92, 101, 107, 113, 117, 119, 131, 134, 139, 146, 150, 168, 176, 194, 209, 225, 231, 257, 261, 265, 276, 286, 292, 293, 301, 310, 311, 322, 328, 335, 350, 355, 363, 364, 387, 388, 403, 407, 411, 411, 417, 422, 431, 440, 443, 451, 462, 474, 476, 487, 505, 528, 542, 555, 575, 587, 590, 596, 627, 647, 669, 682, 731, 741, 768, 776, 781, 782, 942, 942, 957, 1018, 1028, 1061, 1075, 1124, 1125, 1131, 1179, 1189, 1201, 1207, 1309, 1310, 1332, 1332, 1346, 1347, 1363, 1364], "highest_polar_longitudinal_frequency_cm-1": 1424}, "structure": {"cell": {"a": 5.367, "b": 22.275, "c": 7.466, "beta": 110.93}, "sites": [["Mg", "4e", 0.0012, 0.114, 0.1343], ["P", "4e", 0.306, 0.5712, 0.8062], ["P", "4e", 0.3296, 0.1788, 0.5565], ["P", "4e", 0.3962, 0.5358, 0.2013], ["P", "4e", 0.4018, 0.1947, 0.9704], ["O", "4e", 0.0749, 0.5741, 0.6291], ["O", "4e", 0.095, 0.1559, 0.4023], ["O", "4e", 0.1946, 0.1811, 0.0504], ["O", "4e", 0.2101, 0.5467, 0.3011], ["O", "4e", 0.2281, 0.5448, 0.9723], ["O", "4e", 0.2599, 0.1941, 0.737], ["O", "4e", 0.344, 0.6624, 0.4775], ["O", "4e", 0.3442, 0.066, 0.2529], ["O", "4e", 0.4211, 0.6357, 0.8775], ["O", "4e", 0.4425, 0.0367, 0.7013], ["O", "4e", 0.4714, 0.2343, 0.5058]], "relaxed_in": "r²SCAN", "starting_structure": "a measured one from the Crystallography Open Database"}, "ground_state": {"method": "r²SCAN", "program": "dft", "energy_above_hull_meV_per_atom": 0, "magnetic_order": "none"}, "notes_on_the_results": {"notes": ["Of the 2.40 that the ions add to the mean permittivity, 0.25 comes from the vibration at 363 cm⁻¹ (kinetic energy 55% Mg and 37% O) and 0.21 from that at 426 cm⁻¹ (79% O and 18% P). The lowest vibration that adds 0.1 or more is at 320 cm⁻¹ (65% O, 22% Mg and 13% P), and adds 0.12. The polar vibrations' mean frequency, weighted by what each adds and taken over inverse squares, is 414 cm⁻¹. That leaves out those under 232 cm⁻¹, which together add only 0.09.", "The lowest optical vibration's kinetic energy is 64% O and 29% P, and the highest one's 55% O and 45% P.", "The structure's symmetry forbids piezoelectricity."]}, "run_times": {"this_property": ["r²SCAN DFPT Γ-point phonons, permittivity and Born charges with their ground state (64 atoms, 15 k-points, further k-points of its own for the field's response): 6.0 min on 16 vCPUs (AMD EPYC)."]}}